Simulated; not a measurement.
{"formula": "Cu2ZnSiS4", "space_group": "Pmn2_1", "property": "spin–orbit splittings at the band edges", "method": {"name": "r²SCAN with spin–orbit coupling", "program": "dft", "known_error": "In our tests on 11 semiconductors with no atom heavier than tellurium, r²SCAN's split-off energies were typically 5% under the measured ones (in Carrier and Wei, arXiv:cond-mat/0403409), while its gaps are usually too narrow, and its spin splittings have had only one test against measurement (Sakano et al., arXiv:1205.3005)."}, "notes": ["The bands, and so the gap, were made self-consistent with spin–orbit coupling, with no atom moved.", "The remaining notes are on the crystal's structure and ground state.", "r²SCAN puts Cu's and Ag's filled d levels too high, so such a compound's gap is typically 0.6 to 1.1 eV too narrow, and can close."], "values": {"r²SCAN_gap_without_the_coupling_eV": 1.79, "r²SCAN_gap_with_the_coupling_eV": 1.79, "valence_top_at": "Γ", "conduction_bottom_at": "Γ", "valence_spin_splitting_meV": 1, "valence_spin_splitting_coefficient_α_eV_Å": 0.07, "conduction_spin_splitting_meV": 0, "conduction_spin_splitting_coefficient_α_eV_Å": "under 0.05"}, "measured": ["The measured band gap is 2.97 eV, an indirect gap, at room temperature, by optical absorption and surface photovoltage, on a single crystal, taken here to be of the form with space group Pmn2_1 (Levcenco et al., Journal of Applied Physics, 2010).", "A measured gap includes the effects of vibrations and of spin–orbit coupling, which usually narrow it, and an optical one is lower again by the exciton's binding. Where the gap is indirect, a value that isn't said to be direct or indirect may be the lowest direct gap.", "Measured: band gap 2.97 eV (wurtz-stannite, 300 K, indirect).", "Measured: band gap 3.04 eV (orthorhombic, wurtzite-derived).", "Measured: optical gap 3.25 eV (orthorhombic wurtz-stannite, optical band edge)."], "structure": {"cell": {"a": 7.311, "b": 6.411, "c": 6.116}, "sites": [["Cu", "4b", 0.248, 0.1718, 0], ["Zn", "2a", 0, 0.3482, 0.4907], ["Si", "2a", 0, 0.6703, 0.9897], ["S", "2a", 0, 0.3554, 0.8739], ["S", "2a", 0, 0.6803, 0.3405], ["S", "4b", 0.2371, 0.8341, 0.8712]], "relaxed_in": "r²SCAN", "starting_structure": "a measured one from the Crystallography Open Database"}, "ground_state": {"method": "r²SCAN", "program": "dft", "energy_above_hull_meV_per_atom": 0, "magnetic_order": "none"}, "notes_on_the_results": {"notes": ["Without the coupling, neither edge is a threefold level that lies clear of the other bands, so no split-off energy is given.", "Spins at the valence edge: the band's two branches lie within 1 meV of each other. Near Γ they part by 2αk, with a linear coefficient α of 0.07 eV Å along [1 0 0] and next to nothing across it. The spins mix Rashba's pattern with Dresselhaus's. Their component along any one axis makes up at most 86% of their squared length, with each direction of k weighted by its splitting squared.", "Spins at the conduction edge: the band's two branches lie within 1 meV of each other. Near Γ they have no splitting that is linear in k, or one with a coefficient under 0.05 eV Å."]}, "run_times": {"this_property": ["r²SCAN+SOC single point with band energies (16 atoms, 36 k-points, with a search for the band edges): 9.2 min on 16 vCPUs (Intel Xeon)."]}}